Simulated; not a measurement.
{"reaction": "[RuO₄] + H₂O + H⁺ + e⁻ ⇌ [RuO₃(OH)(H₂O)]", "what": "Reduction of Ru(VIII) with only water's ligands, at a net charge of 0, to Ru(VII), with a proton for each electron", "about": "An equilibrium in water at 25 °C and infinite dilution, of the sort that decides what wet etches, cleans and polishes dissolve and keep in solution. A complex here has one central atom, and is given in its lowest form found, with whatever number of bound waters that has. Ions and ligands are crossed to fill series, so many of these species would really precipitate, polymerise or react further, or form too slowly to be seen, and none of that is considered.", "series": ["Reduction of M(VIII) with only water's ligands, at a net charge of 0, to M(VII), with a proton for each electron", "Reduction of Ru(VIII) with only water's ligands, at a net charge of q, to Ru(VII), with a proton for each electron"], "method": {"solvent": "There are two models of the water, both inside a continuum. The fuller one gives each solute 12 explicit outer waters, beyond any that are bound to its centre. The other has no outer waters. The continuum has no hydrogen bonds, and hydrates small or highly charged ions too weakly, so without outer waters a reaction that neutralises charge is often too favourable by many powers of ten.", "structures": "The learned potential OrbMol-v2, with a cheap continuum and corrections from DFT, searched the number of bound waters, the donors, the protons' places, the shape and the conformation. The lowest forms were then relaxed in B3LYP-D4 by PySCF, in C-PCM water with SMD's radii, with def2-SVP on H to F, def2-TZVP on heavier atoms (less the main groups' f functions), and diffuse functions on N, chalcogens and halogens. They were ranked by their free energy in ωB97M-V, the main method, less 8 kJ/mol for each bound water, which is our estimate of its gain from outer waters. The lowest was given outer waters, as were any close second and any likely form with one or two more bound waters, which may last only among outer ones. The lowest of those was then taken, by that method and the potential's vibrations, or by DFT's own where those were in doubt. It's used in every method. The model with no outer waters uses the form from which that cluster was begun, which needn't be its own lowest. Except under its clusters, a species is described below as it is with no outer waters.", "outer_waters": "The learned potential searched about 250 arrangements of the outer waters on that form, and B3LYP-D4 relaxed the whole of the likeliest cluster in which the solute keeps its protons and ligands. Its vibrations are from one-sided differences of DFT's forces, less the potential's estimate of their anharmonic error. A solute X has the chemical potential of X(H₂O)₁₂, less that of (H₂O)₁₂ at a twelfth of the liquid's concentration. One minimum so stands for the liquid's many arrangements. Bound waters may come off as it relaxes, which leaves more than 12 outer ones, and those further ones are subtracted at water's own chemical potential. The solute's conformation isn't searched again among the waters, so it may keep an inner hydrogen bond that they would really open. A free ligand, or an ion with only water's ligands, usually has the mean of two or three independent searches. Any CCSD(T) value with outer waters is ωB97M-V's, plus what CCSD(T) changes in the reaction without them, in which each proton is for this counted as H₃O⁺ less H₂O. There is none if a species has another form among the waters.", "free_energies": "All methods share the terms for nuclear motion: a rigid rotor with B3LYP-D4's unscaled harmonic vibrations, from differences of its forces, with Grimme's free-rotor entropy for modes under about 100 cm⁻¹. Small imaginary wavenumbers, which waters' nearly free turns often give, count as real. The terms include the spin's multiplicity and the symmetry number, which for a complex and its clusters is that of its donors on the nearest ideal polyhedron, halved if it's chiral and its ligand isn't. A linear complex has the whole molecule's, if that is larger. Other forms, conformers and orbital degeneracy aren't counted. Solutes are at 1 mol/L, and water is the pure liquid.", "stand_ins": "So it searched again, with a closed-shell element standing in for the centre, for the outer waters of [RuO₄], and for the outer waters of [RuO₃(OH)(H₂O)]. DFT relaxed both results with the real element, and the second was taken if it was clearly lower or a new form.", "energies": "Final energies are single points by PySCF, in the def2-TZVPD basis with density fitting, in SMD's continuum of water at 25 °C, with SMD18's radii for Br and I and at least 2 Å for each metal. Elements past Kr have def2's scalar-relativistic core potentials, and there is no other relativity, no spin–orbit coupling and no counterpoise correction. The second continuum is C-PCM, with 1.2 times the van der Waals radii (1.32 Å for H, and at least 2.4 Å for metals) and no surface tensions. The values in a vacuum are on the same structures. There most ions with two or more negative charges don't bind their last electrons, which only the basis holds in. Open shells are unrestricted. Several fillings of the centre's open shell were tried where its levels lie close.", "water": "With outer waters, a water molecule's chemical potential is the step from (H₂O)₁₂ to (H₂O)₁₃, by the means of about 16 searches of each. Without them, it's that of one molecule in the continuum, at 55.34 mol/L.", "electrons": "The electron is at the standard hydrogen electrode, with H₂ gas at 1 bar calculated in the same method.", "properties": "Charges, spins and Wiberg's bond orders are of ωB97M-V's orbitals in SMD, in intrinsic atomic orbitals that are built on the free atoms' Hartree–Fock orbitals. The frontier levels are that calculation's too, where the lowest empty one is often a diffuse state, and the dipole is about the centre of mass.", "tests": "Of 464 species that were searched again with twice the starts, 13 came out over 14 kJ/mol lower with outer waters, which is 2.5 powers of ten in a constant, and 13 as much higher. The largest fall was 25 kJ/mol. Of 925 searches of outer waters on ions that had several, 1 ended over 25 kJ/mol above their middle one, or the lower of two. Such a stray is left out, but wouldn't be noticed in a complex with a ligand, which nearly always has only one. In 189 reactions with no outer waters, ωB97M-V/def2-QZVPPD was 2.9 kJ/mol from the main method on average (4.2% of their free energies' mean size). In 189 reactions with no outer waters, ωB97M-V by Psi4 was 0.9 kJ/mol from the main method on average (1.3% of their free energies' mean size).", "runs": "The runs below include those on rival forms, whose warnings needn't apply to the forms that are used."}, "doubts": ["Some of these results are doubtful; see the notes after them."], "results": [{"model": "with 12 outer waters", "equation": "[RuO₄] + H₂O + H⁺ + e⁻ ⇌ [RuO₃(OH)(H₂O)]", "known_error": "Against 76 potentials that were measured, or follow from measured constants, ωB97M-V's values with 12 outer waters were 0.20 V off on average (34% of their mean size), with a mean error of +0.12. The other methods' average misses were: PBE0-D3(BJ) 0.19, r²SCAN-D4 0.31, CCSD(T) 0.08 (on 12). Between like-charged cases that differ only in the ion or the ligand, the 104 changes were off by 35% of their measured mean size, and 96% of the 83 of 0.2 V or more had the right sign. Within one oxidation state, the 46 changes were off by 14% of their measured mean size, and 100% of the 35 of 0.2 V or more had the right sign. The check of ωB97M-V, whose marks were 0.3 V, 50% and 85%, was passed. For the 4 with this case's charges, the mean error was +0.08. For the 2 with this ion, the mean error was +0.61. For the 47 with only water's ligands, the mean error was +0.14, with a standard deviation of 0.27.", "scatter": "Independent searches of one solute's outer waters scatter by about 6 kJ/mol, which here is a standard deviation of about 0.05 in the value.", "standard potential against the hydrogen electrode, in V": {"ωB97M-V": 1.55, "PBE0-D3(BJ)": 1.32, "r²SCAN-D4": 0.87}, "agreement": "The 3 methods agree in sign, and span 0.68, or 44% of ωB97M-V's value. They share the structures and the model of the water, whose errors aren't in that spread."}, {"model": "with no outer waters", "equation": "[RuO₄] + H₂O + H⁺ + e⁻ ⇌ [RuO₃(OH)(H₂O)]", "known_error": "Against 76 potentials that were measured, or follow from measured constants, ωB97M-V's values with no outer waters were 0.47 V off on average (83% of their mean size), with a mean error of +0.43. The other methods' average misses were: PBE0-D3(BJ) 0.36, r²SCAN-D4 0.27, LC-ωPBE-D3(BJ) 0.44, CCSD(T) 0.29 (on 12). Between like-charged cases that differ only in the ion or the ligand, the 104 changes were off by 29% of their measured mean size, and 99% of the 83 of 0.2 V or more had the right sign. Within one oxidation state, the 46 changes were off by 18% of their measured mean size, and 100% of the 35 of 0.2 V or more had the right sign. The check of ωB97M-V, whose marks were 0.3 V, 50% and 85%, was missed. For the 4 with this case's charges, the mean error was +0.25. For the 2 with this ion, the mean error was +0.80. For the 47 with only water's ligands, the mean error was +0.43, with a standard deviation of 0.37.", "standard potential against the hydrogen electrode, in V": {"ωB97M-V": 1.16, "PBE0-D3(BJ)": 0.91, "r²SCAN-D4": 0.51, "LC-ωPBE-D3(BJ)": 1.16}, "agreement": "The 4 methods agree in sign, and span 0.65, or 56% of ωB97M-V's value. They share the structures and the model of the water, whose errors aren't in that spread.", "in_another_continuum": {"ωB97M-V in C-PCM": 1.22}}], "change_per_unit_of_pH_V": -0.059, "free_energy's_parts_kJ_per_mol, with H₂ as the reductant": {"ωB97M-V energy in a vacuum": -147.0, "ωB97M-V SMD solvation": -17.2, "B3LYP-D4 nuclear motion, with spin and symmetry": 52.2, "total with no outer waters": -112.1, "ωB97M-V change to the model with outer waters": -37.4, "total with 12 outer waters": -149.5}, "species": [{"species": "[RuO₄]", "spin": "singlet", "coordination_number": 4, "shape": "tetrahedral", "bonds_to_the_centre": [{"donor": "O", "B3LYP-D4_lengths_Å": [1.68, 1.68, 1.68, 1.68], "ωB97M-V_bond_orders": [1.34, 1.34, 1.34, 1.34]}], "ωB97M-V_charges_e": {"Ru": 2.08, "O, on average": -0.52}, "ωB97M-V_levels_eV": {"highest filled": -12.193, "lowest empty": -2.684}, "ωB97M-V_dipole_D": 0.0, "ωB97M-V_SMD_solvation_energy_kJ_per_mol": -30.2, "B3LYP-D4_zero_point_energy_kJ_per_mol": 33.1, "B3LYP-D4_symmetric_stretch_of_the_bonds_to_the_centre_cm⁻¹": 969, "symmetry_number": 12, "searched": {"relaxations by the learned potential": 264, "constitutions ranked by DFT": 7, "forms that DFT began to relax": 6}, "B3LYP-D4_harmonic_wavenumbers_cm⁻¹": "331 333 347 348 349 952 953 953 969", "B3LYP-D4_atoms_Å": "Ru 0.000 0.000 0.000; O 0.387 -0.813 1.419; O 1.323 0.900 -0.513; O -1.298 1.029 0.280; O -0.413 -1.115 -1.186", "its_clusters_with_outer_waters": [{"hydrogen_bonds_given_to_the_outer_waters": 0, "hydrogen_bonds_taken_from_them": 0, "ωB97M-V_charge_on_them_e": 0.02, "B3LYP-D4_bonds_to_the_centre_Å": {"O": [1.673, 1.681, 1.682, 1.682]}, "ωB97M-V_chemical_potential_less_that_with_no_outer_waters_kJ_per_mol": 26.7}, {"hydrogen_bonds_given_to_the_outer_waters": 0, "hydrogen_bonds_taken_from_them": 0, "ωB97M-V_charge_on_them_e": 0.02, "B3LYP-D4_bonds_to_the_centre_Å": {"O": [1.673, 1.681, 1.682, 1.682]}, "ωB97M-V_chemical_potential_less_that_with_no_outer_waters_kJ_per_mol": 32.1}, {"hydrogen_bonds_given_to_the_outer_waters": 0, "hydrogen_bonds_taken_from_them": 0, "ωB97M-V_charge_on_them_e": 0.02, "B3LYP-D4_bonds_to_the_centre_Å": {"O": [1.672, 1.681, 1.682, 1.682]}, "ωB97M-V_chemical_potential_less_that_with_no_outer_waters_kJ_per_mol": 25.2}], "the_first_cluster's_B3LYP-D4_atoms_Å": "Ru 0.000 0.000 0.000; O -0.010 -0.724 1.518; O 1.445 -0.352 -0.767; O -0.148 1.667 0.168; O -1.278 -0.588 -0.920; O 1.487 -6.088 -0.366; H 2.414 -5.874 -0.106; H 1.559 -6.494 -1.243; O 0.591 -3.434 -0.406; H 0.826 -4.389 -0.452; H 0.754 -3.090 -1.312; O 3.995 -5.174 0.374; H 3.715 -4.247 0.592; H 4.456 -5.511 1.157; O 0.715 0.060 -3.727; H 1.375 0.680 -3.335; H 0.826 0.138 -4.700; O 1.297 -2.456 -2.951; H 1.108 -3.035 -3.705; H 1.056 -1.536 -3.251; O 3.903 -2.211 -2.055; H 3.013 -2.349 -2.459; H 4.395 -3.058 -2.164; O 2.538 1.807 -2.571; H 3.245 1.313 -2.081; H 3.011 2.364 -3.206; O 3.600 -0.050 1.438; H 4.322 -0.104 2.083; H 3.362 -0.988 1.241; O 3.060 -2.615 0.553; H 3.419 -2.410 -0.346; H 2.116 -2.839 0.355; O 5.164 -4.675 -2.083; H 6.130 -4.624 -2.019; H 4.860 -4.934 -1.181; O 4.450 0.385 -1.218; H 4.334 -0.532 -1.552; H 4.193 0.324 -0.270; O 0.972 0.162 -6.509; H 0.707 1.013 -6.893; H 1.893 0.048 -6.793"}, {"species": "[RuO₃(OH)(H₂O)]", "spin": "doublet", "spins_tried": ["doublet"], "ωB97M-V_⟨S²⟩": 0.762, "coordination_number": 5, "shape": "trigonal bipyramidal", "opposite_each_other": ["H₂O and OH"], "bonds_to_the_centre": [{"donor": "O", "B3LYP-D4_lengths_Å": [1.691, 1.692, 1.733], "ωB97M-V_bond_orders": [1.39, 1.39, 1.3]}, {"donor": "OH", "B3LYP-D4_lengths_Å": [1.889], "ωB97M-V_bond_orders": [0.68]}, {"donor": "H₂O", "B3LYP-D4_lengths_Å": [2.287], "ωB97M-V_bond_orders": [0.17]}], "ωB97M-V_charges_e": {"Ru": 1.92, "O, on average": -0.56, "H₂O": 0.14, "OH": -0.36}, "ωB97M-V_spin_on_the_centre": 0.34, "most_positive_proton": {"on": "O", "ωB97M-V_charge_e": 0.436, "B3LYP-D4_bond_length_Å": 0.973}, "ωB97M-V_levels_eV": {"highest filled": -10.285, "lowest empty": -2.412}, "ωB97M-V_dipole_D": 5.15, "ωB97M-V_SMD_solvation_energy_kJ_per_mol": -78.2, "B3LYP-D4_zero_point_energy_kJ_per_mol": 124.7, "symmetry_number": 3, "searched": {"relaxations by the learned potential": 396, "constitutions ranked by DFT": 13, "forms that DFT began to relax": 12}, "other_forms": [{"form": "[RuO₃(OH)]", "spin": "doublet", "shape": "tetrahedral", "donors": {"OH": 1, "O": 3}, "free_energy_above_it_with_no_outer_waters_kJ_per_mol": {"ωB97M-V": -4.1, "PBE0-D3(BJ)": -5.1, "r²SCAN-D4": 3.6, "LC-ωPBE-D3(BJ)": -7.1}}], "B3LYP-D4_harmonic_wavenumbers_cm⁻¹": "131 168 176 197 249 268 284 295 330 340 591 623 726 841 864 920 1007 1594 3721 3724 3800", "B3LYP-D4_atoms_Å": "Ru 0.000 0.000 0.000; O -0.517 0.110 1.607; O 0.379 -1.618 -0.493; O 2.047 0.051 1.020; O 0.735 1.186 -0.956; O -1.704 0.031 -0.816; H 2.762 -0.138 0.388; H 2.119 -0.639 1.703; H -1.887 -0.812 -1.270", "forms_compared_with_outer_waters": {"about": "Each is from its own search, and as DFT left it. Their free energies are by ωB97M-V and the learned potential's vibrations, and are unsure by about 10 kJ/mol. ", "forms": [{"form": "[RuO₃(OH)(H₂O)]", "spin": "doublet", "shape": "trigonal bipyramidal", "donors": {"O": 3, "H₂O": 1, "OH": 1}, "free_energy_kJ_per_mol": 0}, {"form": "[RuO₃(OH)]", "spin": "doublet", "shape": "tetrahedral", "donors": {"OH": 1, "O": 3}}]}, "its_clusters_with_outer_waters": [{"hydrogen_bonds_given_to_the_outer_waters": 3, "hydrogen_bonds_taken_from_them": 2, "ωB97M-V_charge_on_them_e": 0.16, "B3LYP-D4_bonds_to_the_centre_Å": {"O": [1.69, 1.71, 1.726], "OH": [1.935], "H₂O": [2.164]}, "ωB97M-V_chemical_potential_less_that_with_no_outer_waters_kJ_per_mol": -7.6}, {"hydrogen_bonds_given_to_the_outer_waters": 3, "hydrogen_bonds_taken_from_them": 2, "ωB97M-V_charge_on_them_e": 0.16, "B3LYP-D4_bonds_to_the_centre_Å": {"O": [1.686, 1.707, 1.73], "OH": [1.913], "H₂O": [2.198]}, "ωB97M-V_chemical_potential_less_that_with_no_outer_waters_kJ_per_mol": 6.7}], "the_first_cluster's_B3LYP-D4_atoms_Å": "Ru 0.000 0.000 0.000; O -0.686 1.495 0.522; O -0.085 -1.404 0.936; O 1.697 0.490 1.250; O 1.041 0.212 -1.339; O -1.547 -0.400 -1.092; H 2.214 1.250 0.819; H 2.327 -0.292 1.240; H -1.288 -1.072 -1.787; O -3.659 -1.293 0.433; H -2.923 -0.967 -0.136; H -4.443 -1.252 -0.134; O 3.297 -1.623 1.077; H 4.163 -1.503 1.495; H 3.483 -1.685 0.106; O 0.159 2.844 -3.236; H -0.021 3.527 -3.900; H -0.729 2.449 -3.018; O 3.041 2.386 0.054; H 2.367 3.018 -0.311; H 3.418 1.934 -0.735; O 2.099 1.139 -4.110; H 2.361 1.443 -4.992; H 1.367 1.744 -3.823; O 1.776 -1.626 -3.763; H 2.404 -1.761 -3.021; H 1.833 -0.660 -3.940; O -2.233 1.799 -2.536; H -2.761 1.487 -3.287; H -2.029 0.985 -2.009; O 1.138 4.058 -0.923; H 1.521 4.918 -1.205; H 0.783 3.648 -1.745; O -0.754 -2.188 -2.928; H 0.166 -1.974 -3.242; H -1.300 -2.199 -3.728; O 3.685 -1.664 -1.640; H 3.907 -0.716 -1.827; H 4.473 -2.167 -1.897; O 4.013 0.998 -2.169; H 4.868 1.301 -2.510; H 3.369 1.114 -2.915; O 2.259 6.527 -1.617; H 1.827 6.945 -2.379; H 3.188 6.444 -1.884"}], "notes_on_the_results": {"doubts": ["[RuO₃(OH)(H₂O)]: In a cluster with outer waters: Its ⟨S²⟩ is 1.04 in ωB97M-V, against a pure state's 0.75.", "[RuO₃(OH)(H₂O)]: In a cluster with outer waters: Its ⟨S²⟩ is 0.95 in ωB97M-V, against a pure state's 0.75."]}, "run_times": ["a search by a learned potential (OrbMol-v2, with a cheap continuum), with single points by B3LYP-D4 in C-PCM water in PySCF, 3 runs (3 to 12 atoms): 18 to 111 s each on 8 vCPUs (AMD EPYC).", "relaxation of the likeliest forms by B3LYP-D4 in C-PCM water, in PySCF, 2 runs (3 to 8 atoms): 17 to 140 s each on 4 vCPUs (AMD EPYC).", "a search by a learned potential (OrbMol-v2, with a cheap continuum), with single points and forces by B3LYP-D4 in C-PCM water in PySCF, 3 runs (8 to 12 atoms): 45 to 156 s each on 8 vCPUs (AMD EPYC, Intel Xeon).", "vibrations by B3LYP-D4 in C-PCM water, in PySCF, 5 runs (2 to 9 atoms): 5 to 272 s each on 4 vCPUs (AMD EPYC, Intel Xeon).", "def2-TZVPD single points in PySCF, in four functionals in SMD water, and in ωB97M-V also in C-PCM and a vacuum, 7 runs (2 to 9 atoms): 5 to 493 s each on 4 vCPUs (AMD EPYC, Intel Xeon).", "a search for forms with more bound waters by a learned potential (OrbMol-v2, with a cheap continuum), with single points by B3LYP-D4 in C-PCM water in PySCF (8 atoms): 21 s on 8 vCPUs (AMD EPYC).", "a search of outer waters by a learned potential (OrbMol-v2, with a cheap continuum), 7 runs (41 to 45 atoms): 686 to 900 s each on 32 vCPUs (AMD EPYC).", "relaxation with outer waters by B3LYP-D4 in C-PCM water, in PySCF, 15 runs (41 to 45 atoms): 501 to 6,299 s each on 16 vCPUs (AMD EPYC, Intel Xeon).", "a search of outer waters by a learned potential (OrbMol-v2, with a cheap continuum), with a closed-shell stand-in for the centre, 8 runs (41 to 45 atoms): 447 to 1,350 s each on 32 vCPUs (AMD EPYC, Intel Xeon).", "vibrations with outer waters by B3LYP-D4 in C-PCM water, in PySCF, 7 runs (41 to 45 atoms): 1,496 to 2,030 s each on 32 vCPUs (AMD EPYC, Intel Xeon).", "def2-TZVPD single points in PySCF, in three functionals in SMD water, 7 runs (41 to 45 atoms): 767 to 1,453 s each on 16 vCPUs (AMD EPYC).", "relaxation of the likeliest forms by B3LYP-D4 in C-PCM water, in PySCF, 2 runs (9 atoms): 353 to 357 s each on 8 vCPUs (AMD EPYC).", "relaxation by B3LYP-D4 in C-PCM water, in PySCF (2 atoms): 17 s on 4 vCPUs (AMD EPYC)."]}